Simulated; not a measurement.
{"formula": "MgGaCrS4", "space_group": "Imma", "property": "lattice thermal conductivity", "of": {"temperature_K": 300}, "method": {"name": "the phonons' Boltzmann equation with three-phonon, four-phonon and isotope scattering but none by spins, and wave-like tunnelling between branches, on forces from r²SCAN", "program": "The DFT code, phono3py 4.13 and FourPhonon 1.3, with our own scripts for the force constants", "known_error": "In our test of r²SCAN near 300 K on 44 crystals that are bonded in three dimensions, it lay typically 13% above single crystals' measured values and 50% above polycrystals', and one in ten was off by a factor of 2. None of those was a metal or a magnet, or held hydrogen."}, "notes": ["The crystal is taken as perfectly ordered, and any mixing of its elements on one kind of site, as in a solid solution, would usually lower the conductivity, and greatly if their masses differ widely.", "The conductivity is a mean over directions, for the perfect lattice as it is at 0 K, whether or not that survives to this temperature.", "The force constants were fitted to the forces in 50 randomly displaced supercells, with Born charges found by perturbation theory with PBEsol+U, on the crystal as relaxed in that, with a U of 2.8 eV on Cr.", "The forces are those of the antiferromagnetic state that was calculated, at 0 K. Heat that the spins carry is left out, and so is their scattering of phonons. That scattering would lower the lattice's part, above all where the spins are disordered. In our test at 300 K, MnF₂, MnO and MnTe, and NiO and Fe₂O₃ with a U, came out at 0.7 to 1.4 times their measured conductivities, but Cr₂O₃ at 3.4 times.", "The strongest bonds set the cubic forces' share, which says little of a loosely held atom.", "The carriers' medians are weighted by the heat that each mode carries, and that of the free path needn't be the product of the other two. These medians follow whichever modes still carry the heat, so more scattering can raise them.", "Branches are counted from the lowest at each wavevector.", "The phonons' mesh has 490 wavevectors, and a listed mode's share of the heat is that of all its equivalent wavevectors together. The modes nearest Γ also stand for the longer waves that the mesh misses, so their shares, and those of the lowest frequencies, depend on the mesh.", "Tunnelling between branches is in the conductivity, and is left out of the shares of the heat and of the medians.", "An element's sites are numbered in the order in which the structure lists them.", "The heat capacity and the diffusivity too are the vibrations' alone.", "Wavevectors q are in the reciprocal axes of the conventional cell.", "The remaining notes are on the crystal's structure and ground state.", "r²SCAN can choose the wrong magnetic order, or give one to a crystal that really has none."], "caution": "The crystal's structure or ground state is in some doubt; see the notes after the results.", "structure": {"cell": {"a": 7.219, "b": 7.23, "c": 10.283}, "sites": [["Mg", "4e", 0, 0.25, 0.6262], ["Ga", "4c", 0.25, 0.25, 0.25], ["Cr", "4a", 0, 0, 0], ["S", "8h", 0, 0.0209, 0.2353], ["S", "8i", 0.2248, 0.25, 0.0103]], "relaxed_in": "r²SCAN", "starting_structure": "a calculated one from the Alexandria database"}, "values": {"conductivity_W_per_m_K": 6.9, "conductivity_by_axis_W_per_m_K": {"a": 6.4, "b": 7.5, "c": 6.8}, "isotopically_pure_conductivity_W_per_m_K": 7.0, "conductivity_in_100_nm_grains_W_per_m_K": 3.6, "conductivity_by_axis_within_one_100_nm_grain_W_per_m_K": {"a": 3.5, "b": 3.8, "c": 3.4}, "frequency_below_which_heat_is_carried_in_100_nm_grains_cm-1": {"50%": 68, "90%": 230}, "percent_of_heat_by_the_lowest_three_branches_in_100_nm_grains": 66, "lattice_thermal_diffusivity_mm2_per_s": 3.6, "isochoric_heat_capacity_MJ_per_m3_K": 1.91, "heat_carriers": {"median_free_path_nm": 99, "median_speed_km_per_s": 3.6, "median_lifetime_ps": 22, "percent_of_heat_capacity_that_carries_half_the_heat": 0.38}, "frequency_below_which_heat_is_carried_cm-1": {"50%": 48, "90%": 154}, "percent_of_heat_by_frequency_cm-1": {"0 to 25": 5, "25 to 50": 47, "50 to 75": 25, "75 to 100": 8, "100 to 125": 3, "125 to 150": 2, "150 to 175": 2, "175 to 200": 1, "200 to 225": 1, "225 to 250": 1, "over 250": 4}, "percent_of_heat_by_branch": {"1": 22, "2": 37, "3": 23, "4": 2, "5": 2, "6": 1, "7 to 42": 13}, "modes_that_carry_the_most_heat": [{"branch": 3, "at": "q = (0, 1/7, 0)", "equivalent_wavevectors": 2, "frequency_cm-1": 42, "speed_km_per_s": 6.2, "lifetime_ps": 84, "percent_of_heat": 5.6}, {"branch": 2, "at": "q = (1/7, 0, 0)", "equivalent_wavevectors": 2, "frequency_cm-1": 26, "speed_km_per_s": 3.8, "lifetime_ps": 140, "percent_of_heat": 3.7}, {"branch": 2, "at": "q = (0, 0, 1/5)", "equivalent_wavevectors": 2, "frequency_cm-1": 25, "speed_km_per_s": 3.7, "lifetime_ps": 160, "percent_of_heat": 3.7}, {"branch": 2, "at": "q = (1/7, 1/7, 1/5)", "equivalent_wavevectors": 8, "frequency_cm-1": 43, "speed_km_per_s": 3.7, "lifetime_ps": 49, "percent_of_heat": 3.5}, {"branch": 1, "at": "q = (0, 0, 1/5)", "equivalent_wavevectors": 2, "frequency_cm-1": 25, "speed_km_per_s": 3.8, "lifetime_ps": 140, "percent_of_heat": 3.5}, {"branch": 2, "at": "q = (0, 1/7, 0)", "equivalent_wavevectors": 2, "frequency_cm-1": 25, "speed_km_per_s": 3.8, "lifetime_ps": 130, "percent_of_heat": 3.3}, {"branch": 3, "at": "q = (0, 1/7, 1/5)", "equivalent_wavevectors": 4, "frequency_cm-1": 60, "speed_km_per_s": 6.3, "lifetime_ps": 27, "percent_of_heat": 3.1}, {"branch": 2, "at": "q = (1/7, 1/7, 0)", "equivalent_wavevectors": 4, "frequency_cm-1": 35, "speed_km_per_s": 3.6, "lifetime_ps": 78, "percent_of_heat": 3.0}], "heat_capacity_weighted_anharmonic_linewidth_percent_of_frequency": 1.6, "cubic_forces_at_classical_thermal_displacements_percent_of_harmonic": 17, "four_phonon_percent_of_heat_carrying_phonons_scattering": 5, "tunnelling_percent_of_conductivity": 4}, "ground_state": {"method": "r²SCAN", "program": "dft", "energy_above_hull_meV_per_atom": 60, "magnetic_order": "antiferromagnetic"}, "notes_on_the_results": {"notes": ["The conductivity would be 5% higher without four-phonon scattering, and unchanged in the relaxation-time approximation.", "Our own correction for the longest sound waves, which phono3py's mesh samples poorly, gives 19% of the conductivity.", "The grains' walls are taken to scatter every phonon. The conductivity in grains includes 0.28 W/(m K) of tunnelling, which was calculated again with the walls' scattering added to the modes' widths. The values by axis within one grain include tunnelling.", "Tunnelling isn't calculated again for the mean values without four-phonon scattering and with one isotope of each element, but is held at 0.28 W/(m K).", "By the fitted force constants, the lowest optical mode at Γ is 88 cm⁻¹, moving the atoms mostly along b, with 84% of its kinetic energy on Ga and 13% on S; and the lowest mode of the waves that double the cell, at q = (1/2, 0, 1/2), is 59 cm⁻¹, moving the atoms mostly along b, with 41% of its kinetic energy on S (22% on S2 and 19% on S1), 33% on Ga and 20% on Cr. A mode can be low because its atoms are heavy, so these shares needn't show which atom is held most loosely.", "A separate calculation of its harmonic spectrum, by frozen waves, found no imaginary mode at its own wavevectors.", "The remaining notes are on the crystal's structure and ground state.", "Without a U, the gap in r²SCAN of a compound with moments on an open d shell can be several times too narrow."]}, "run_times": {"this_property": ["Drawing of randomly displaced supercells: 2 s on 4 vCPUs (AMD EPYC).", "r²SCAN single point, 54 runs (spin-polarised): from 28 s (84 atoms, 4 k-points) to 3.1 min (140 atoms, 12 k-points) on 16 vCPUs, summing to 57 min.", "PBEsol+U single point (28 atoms, 24 k-points, spin-polarised): 24 s on 4 vCPUs (AMD EPYC).", "PBEsol+U single point (28 atoms, 72 k-points, spin-polarised): 14 s on 16 vCPUs (AMD EPYC).", "PBEsol+U relaxation (28 atoms, 24 k-points, spin-polarised, 5 steps): 18 s on 16 vCPUs (AMD EPYC).", "PBEsol+U single point with band energies, 2 runs (28 atoms, 72 k-points, spin-polarised): 25 s (bands at 22 k-points) and 30 s (bands at 43 k-points) on 16 vCPUs (AMD EPYC).", "PBEsol+U DFPT permittivity and Born charges with their ground state (28 atoms, 54 k-points, further k-points of its own for the field's response, spin-polarised): 83 s on 16 vCPUs (AMD EPYC).", "phono3py and FourPhonon, phonon Boltzmann transport with three-phonon scattering and randomly sampled four-phonon processes, after a fit of force constants to given forces (14 atoms, 490 three-phonon q-points): 4.3 min on 16 vCPUs (AMD EPYC).", "Together these used 17 vCPU-hours."]}}